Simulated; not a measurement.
{"formula": "TiFe5Al4", "space_group": "P4/mmm", "property": "Bader charges", "method": {"name": "r²SCAN, with Bader's analysis of the density", "program": "our DFT code", "known_error": "In our tests on over 100 crystals, our DFT code's and VASP's mean charges of an element differed by 0.01 e in the median, and by about 0.3 e at most, in perchlorates, where our DFT code's match a calculation with all the electrons."}, "notes": ["Sites are numbered by element in the order of the structure's list, and are given only where an element's atoms differ by 0.05 e or more.", "A Bader charge is not an oxidation state: in a salt it's usually smaller, and in an alloy it also counts how the atoms share the space.", "Our own script averages the atoms' charges, and gives any maximum of the density on a bond between two like atoms of a non-metal or metalloid to those atoms.", "Electrons between the atoms, as in an electride, count as an atom's unless the density has a maximum there.", "The remaining notes are on the crystal's structure and ground state.", "r²SCAN puts the magnetic metals Cr, Fe and Co too low in energy beside many of their compounds, so one that has been made can seem unstable, most of all where that element is among its competing phases.", "r²SCAN can give a metal moments that are too large, or that the real one lacks, and can choose the wrong order."], "caution": "The crystal's structure or ground state is in some doubt; see the notes after the results.", "structure": {"cell": {"a": 2.899, "c": 14.737}, "sites": [["Ti", "1a", 0, 0, 0], ["Fe", "1d", 0.5, 0.5, 0.5], ["Fe", "2h", 0.5, 0.5, 0.0987], ["Fe", "2h", 0.5, 0.5, 0.2971], ["Al", "2g", 0, 0, 0.1918], ["Al", "2g", 0, 0, 0.3988]], "relaxed_in": "r²SCAN", "starting_structure": "a calculated one from the Alexandria database"}, "values": {"mean_charges_e": {"Ti": 1.32, "Fe": -1.5, "Al": 1.54}, "charges_of_unlike_sites_e": {"Fe1": -1.49, "Fe2": -1.64, "Fe3": -1.36, "Al1": 1.64, "Al2": 1.44}, "mean_basin_volumes_Å3": {"Ti": 9.0, "Fe": 17.3, "Al": 7.1}}, "ground_state": {"method": "r²SCAN", "program": "our DFT code", "energy_above_hull_meV_per_atom": 91, "magnetic_order": "antiferromagnetic"}, "notes_on_the_results": {"notes": ["The remaining notes are on the crystal's structure and ground state.", "In its magnetic order, a distortion strains the crystal by up to 1.7%, which is averaged out in the structure that is given."]}, "run_times": {"this_property": ["Our DFT code, r²SCAN single point with Bader charges (20 atoms, 378 k-points, spin-polarised): 81 s on 16 vCPUs (AMD EPYC)."]}}